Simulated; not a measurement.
{"defect": "a vacancy of O", "passivant": "2 F", "place": "0.3 Å into the amorphous Al₂O₃ from interface 1, the upper (110) face of In₀.₅Ga₀.₅As under Al₂O₃", "stack": "Al₂O₃ on In₀.₅Ga₀.₅As(110)", "series": ["the passivants of one O vacancy (at O114, a vacancy of O) in a stack of Al₂O₃ on In₀.₅Ga₀.₅As(110), by the passivant"], "model": "The clean cell has 262 atoms and is 11.8 × 12.5 Å in the plane. It repeats 18 Å of In₀.₅Ga₀.₅As and 12 Å of amorphous Al₂O₃, with no vacuum. The cell is a periodic stack of 18 Å of In₀.₅Ga₀.₅As(110), at its own r²SCAN lattice in the plane, and 12 Å of amorphous Al₂O₃, of about 3.2 g/cm³. The alloy is ordered, with In and Ga in alternate (110) planes, and Ga in the outer ones. The channel's two faces have 8 Ga–O, 4 As–Al, 2 Ga–H and 2 As–H bonds. The film has just enough oxygen to close every shell. The learned potentials NEP89 and PET-MAD melted the film and cooled it over about 110 ps, with restraints that kept the faces' chosen bonds, the layers and a small dipole, and kept it from crystallising. It was chosen from several such quenches for a clean gap and a weak field in the channel, in r²SCAN. r²SCAN made and undid 12 defects in it, to let it settle, and relaxed its atoms and its period. A real interface has many local structures, and this is only one model. Its faces' As was allowed to bond to the film's metal but not to O, which sets a large dipole. Six As and two Ga atoms there are threefold. In HSE06 the film's bands, and probably its defects' levels with them, lie 1.5 eV lower against the channel than on a cation-terminated (001) face, and the barrier for electrons is 1.2 eV in place of 2.8. Measured barriers are nearer the latter.", "method": "Plane-wave PAW DFT in our DFT code, with waves that fade out about a cutoff of 510 eV and end at 561, the one k-point (¼, ¼, ¼) and 0.01 eV of Gaussian smearing. The meta-GGA r²SCAN and the screened hybrid HSE06 each relaxed all the atoms, at a fixed lattice. The learned potential PET-MAD, which knows no charge, relaxed 46 starts of the bare defect and 58 with the passivant, and proposed their forms. Rough neutral single points, and then the relaxed states' orbitals, suggested which charges could be stable with the Fermi level between about -1.6 and 1.3 eV on HSE06's scale below. No charge past ±4 was tried, nor past ±2 in a cell that differs from the clean one only by an O atom or an added H. r²SCAN relaxed the likeliest forms, and any that were built by rule, with the charge +2, +1 or 0 when bare and 0 with the passivant. In each charge that the bare defect or the passivated one held, it also relaxed any new form among the lowest two that another learned potential found from those forms and 32 or more distortions. For the bare and the passivated defect that search had two rounds, whose starts and forms are counted together, repeats included. The second had more and other distortions, and handed up to twice as many forms to r²SCAN. HSE06 relaxed the lowest of them, and further starts. Each charge's lowest state was then solved again with a free spin and a search for lower electronic states. A charge counts only if it stays at the defect, and its periodic images are removed by this study's own solution of Komsa and Pasquarello's model for layered dielectrics. The single points are only of the charges that HSE06 holds. So small a cell can't show a shallow level. A layer's band edges are calculated apart, in the same functional on a k-mesh, and lined up by the potential at its inner atoms. They are the bulk material's, and lack a thin layer's confinement, though a monolayer's are those of the lone sheet. A crystal's have r²SCAN's shift from spin–orbit coupling, which nothing else has, and a glass's lie in the tails of its bands. No energy has vibrations or temperature.", "known_errors": "Against 10 measured activation energies of H₂'s reaction with dangling bonds and of the H's loss, with zero-point terms, HSE06 was 0.35 eV off on average (16% of their size). That missed our marks, but beat predicting no change between like cases. The others' mean misses were: HISS 0.36 eV (17%), r²SCAN 0.39 eV (18%). At the Si and Ge of a channel, its barriers counted from H₂ in the gas were on average 0.33 eV too low (21%), and its energies to free an H atom 0.48 eV too high (18%). Some of the measured barriers count from H₂ dissolved in the oxide, which could move that first error by 0.1 eV (6%) either way. Those are all in Si, SiGe, SiC or SiO₂, and no other material's, passivant's or step's energy was checked. r²SCAN's anharmonic X–H stretches were on average 2.6% from 12 measured ones, some of them on free surfaces. That failed our check, as it did no better between like cases than predicting no change. Against 10 measured levels of dangling bonds at Si and SiC under SiO₂, HSE06 was 0.58 eV off on average (28% of the gap). That failed our check, as it did no better between like cases than predicting no change. On Si its +1/0 levels were on average 0.31 eV too low (28%), and its 0/−1 levels 0.13 eV too high (12%). On SiC those of a C adatom over a second-layer C, which may not be the measured centre, were 2.01 eV too high (62%). Against 46 measured levels of main-group defects in bulk crystals, placed in the middle of such stacks' channels, HSE06 gave a value for 43, and was 0.13 eV off on average (7% of the gap). That missed our marks, but beat predicting no change between like cases. Against 24 measured levels of transition metals placed likewise, HSE06 was 0.18 eV off on average (13% of the gap). That passed our check. Against 9 measured levels in insulators, which are less surely assigned, HSE06 gave a value for 7, and was 0.54 eV off on average (8% of the insulator's calculated gap), mostly too low. That missed our marks, but beat predicting no change between like cases. Against 36 measured valence offsets at insulators, HSE06 was 0.73 eV off on average (36% of their size), mostly too low. That missed our marks, but beat predicting no change between like cases. HSE06's isotropic hyperfine couplings were a median of 22% from 9 measured ones. That missed our marks, but beat predicting no change between like cases. This stack's HSE06 barrier for holes from In₀.₅Ga₀.₅As into amorphous Al₂O₃, as a mean over its interfaces, is 1.04 eV (39%) over one laboratory's measurement. This stack's HSE06 barrier for electrons from the valence edge of In₀.₅Ga₀.₅As into amorphous Al₂O₃, as a mean over its interfaces, is 1.63 eV (48%) under the median of 2 laboratories' measurements. A 4×4 k-mesh moved r²SCAN's formation energies of seven defects by up to 0.03 eV (about 1%) in a stack on Si that is 12 Å wide, and a Si vacancy's by 0.18 eV (about 5%) in one of 11 Å. The search for forms had one round unless the method says two, and it can miss a lower one, above all in a glass. After one round, a harder search put some charge over 0.1 eV lower in r²SCAN in 18 of 70 random defects, by 0.55 eV on average (19% of those formation energies) and up to 1.3. After two, a third round did so in 8 of 50 others, by 0.47 eV on average (23% of those formation energies) and up to 1.0. A state with fewer than two unpaired electrons had our DFT code's light search for lower electronic states, and its standard one lowered none of 180 such states. In 139 defects, VASP's r²SCAN levels on the same structures differed by 0.02 eV on average (0.8% of the first layer's HSE06 gap). In 73 cases drawn at random, a wider search from another seed found a passivated form over 0.1 eV lower in r²SCAN for 21, by up to 3.44 eV (74% of its binding energy). In 69 cases, VASP's r²SCAN binding energy on the same structures differed by 0.03 eV on average (0.5%).", "notes": ["The lone interstitial: In HSE06's charge −1 it brings the new bonds Ga104–O193, Al154–O198, Al160–F263 and Al201–F263.", "Bare: In HSE06 these atoms have left their sites in the clean stack, by up to 1.8 Å: in charge +1 and 0, Al153 and Al189. The energies and levels of such a charge include that rearrangement.", "Bare: In HSE06's charge +1 and 0 the stack has rebonded well beyond the defect, and an atom over 5 Å away has moved by over 1 Å. Its energy and levels include that rearrangement.", "Bare: No vacancy was annealed. An ionic glass can close up around an ionised one, so charge +2 may reach lower forms, which would raise its levels. In two bulk cells of amorphous IGZO, anneals gained 0.5 to 0.9 eV, though much of that may have been the glass's own ageing.", "Bare: The defect may have further levels in its own layer's wider gap, since a charge whose orbital lies in the bands of In₀.₅Ga₀.₅As can't be kept on it here.", "Bare: At a level outside the gap of In₀.₅Ga₀.₅As, one of the two charges would in time give its carrier to those bands. It stays at the defect here, since this thin cell's gap is wider or its own atoms hold it.", "With the passivant: No other charge was run, as no form had an orbital at the defect that could take one in that range. This cell can't show a shallow level.", "With the passivant: The defect may have further levels in its own layer's wider gap, since a charge whose orbital lies in the bands of In₀.₅Ga₀.₅As can't be kept on it here.", "Bare: In HSE06's charge +1 and 0 the atoms that have moved or rebonded reach nearly or right across the cell, so that form may need its own periodic images."], "conventions": "Edges, levels and orbitals count from each functional's own valence edge of In₀.₅Ga₀.₅As, where that layer comes nearest to the bare defect, though a lone interstitial inside that layer counts from the edge at its own place. A built-in field makes that edge vary with depth, which moves any energy that changes the charge. A binding energy is what it takes to remove the passivant, and a reaction energy is negative where passivation gives energy off. An energy at an edge or at mid-gap has the Fermi level there in In₀.₅Ga₀.₅As, and each defect in its lowest held charge. Atoms keep their numbers in the clean stack, added ones follow those, and z runs across the layers. Each near atom is at its periodic image nearest the defect, so a bond may cross the cell's edge. An IAO charge is an atom's charge in our DFT code's intrinsic atomic orbitals.", "band_edges_eV": {"HSE06": {"In₀.₅Ga₀.₅As": {"valence": 0.0, "conduction": 0.52}, "amorphous Al₂O₃": {"valence": -4.09, "conduction": 1.35}}, "HISS": {"In₀.₅Ga₀.₅As": {"valence": 0.0, "conduction": 0.84}, "amorphous Al₂O₃": {"valence": -4.68, "conduction": 1.82}}, "TASK": {"In₀.₅Ga₀.₅As": {"valence": 0.0, "conduction": 0.83}, "amorphous Al₂O₃": {"valence": -3.76, "conduction": 2.36}}, "r²SCAN": {"In₀.₅Ga₀.₅As": {"valence": 0.0, "conduction": 0.19}, "amorphous Al₂O₃": {"valence": -3.47, "conduction": 0.9}}, "G₀W₀ from HSE06, in the bulk crystal, on HSE06's scale, with no like correction to the defect's levels": {"known_error": "G₀W₀'s edges aren't shown to be better than the hybrids'. It has no vertex terms or vibrations, its gap of Si is 1.41 eV, or 26% over the 1.12 measured at room temperature, and a start from r²SCAN made seven crystals' gaps 6 to 15% narrower.", "In₀.₅Ga₀.₅As": {"valence": -0.53, "conduction": 0.14}}}, "binding_energy_eV": {"against 2 separate atoms of interstitial F, as found at one place 5.6 Å into the amorphous Al₂O₃": {"at the conduction edge, where HSE06 gives that the charge −1": {"HSE06": -0.7}}}, "effect on the gap of In₀.₅Ga₀.₅As": {"bare, it is neutral across the gap; with the passivant, it is neutral across the gap": ["HSE06", "r²SCAN"], "bare, it has a deep level in the gap; with the passivant, it is neutral across the gap": ["HISS"]}, "lowest_held_charges_as_the_Fermi_level_rises_through_that_gap": {"bare": {"HSE06": ["0"], "HISS": ["+1", "0"], "TASK": ["0"], "r²SCAN": ["0"]}, "passivated": {"HSE06": ["0"], "HISS": ["0"], "r²SCAN": ["0"]}}, "charge_transition_levels_eV": {"passivated": "No deep level was found."}, "agreement_of_the_functionals": {"spread_of_the_binding_energy_at_mid-gap": "0.65 eV, or 7% of HSE06's binding energy", "all_give_the_reaction_with_the_elements_one_sign": true, "all_give_one_effect_on_the_gap": false}, "bare_at_mid-gap_in_HSE06": [{"charge": "0", "net_spin_moment_mu_B": 0, "atoms": [{"atom": "Al189", "bonds_angstrom": {"O193": 1.725, "O231": 1.733, "O180": 1.863, "As99": 2.437}, "bond_angles_degrees": [91.3, 106.7, 109.1, 111.4, 116.6, 118.3], "iao_charge": 1.12, "iao_charge_in_the_clean_stack": 1.32}, {"atom": "Al238", "bonds_angstrom": {"O187": 1.805, "O155": 1.81, "O232": 1.828, "Ga106": 2.578}, "bond_angles_degrees": [88.3, 98.0, 100.0, 100.4, 105.9, 154.3], "iao_charge": 1.0, "iao_charge_in_the_clean_stack": 1.34}, {"atom": "Ga106", "bonds_angstrom": {"As95": 2.515, "As105": 2.57, "Al238": 2.578, "As108": 2.614}, "bond_angles_degrees": [86.3, 105.9, 106.0, 110.1, 115.3, 129.7], "iao_charge": -0.06, "iao_charge_in_the_clean_stack": 0.38}, {"atom": "Al127", "bonds_angstrom": {"O248": 1.764, "O229": 1.806, "O150": 1.814, "O196": 1.82, "O200": 2.177}, "iao_charge": 1.33, "iao_charge_in_the_clean_stack": 1.31}, {"atom": "O239", "bonds_angstrom": {"Al201": 1.772, "Al225": 1.845, "Al173": 2.048}, "bond_angles_degrees": [89.2, 128.6, 135.7], "iao_charge": -0.89, "iao_charge_in_the_clean_stack": -0.89}, {"atom": "O150", "bonds_angstrom": {"Al143": 1.768, "Al127": 1.814, "Al123": 2.021}, "bond_angles_degrees": [92.4, 116.8, 140.5], "iao_charge": -0.91, "iao_charge_in_the_clean_stack": -0.89}, {"atom": "Al167", "bonds_angstrom": {"O151": 1.733, "O159": 1.757, "O130": 1.768, "O214": 1.782}, "bond_angles_degrees": [90.6, 97.8, 105.8, 108.9, 118.4, 137.1], "iao_charge": 1.38, "iao_charge_in_the_clean_stack": 1.34}, {"atom": "Al153", "bonds_angstrom": {"H110": 1.746, "O217": 1.774, "O109": 1.806, "O244": 1.842, "As99": 2.698}, "iao_charge": 1.15, "iao_charge_in_the_clean_stack": 1.14}], "distances_across_the_defect_angstrom": {"Al238–Ga106": 2.58, "Al189–Al238": 3.79, "Al189–Ga106": 4.1}, "new_bonds_angstrom": {"As99–Al189": 2.44, "Ga104–O193": 2.1, "Ga106–Al238": 2.58, "H110–Al153": 1.75, "Al123–O150": 2.02, "Al148–O231": 2.15, "Al153–O217": 1.77, "Al173–O239": 2.05, "O180–Al189": 1.86, "Al210–O262": 1.92}, "broken_bonds_angstrom": {"Al127–O239": 3.15, "O150–Al167": 2.87, "Al153–O180": 3.62, "Al153–O231": 3.76, "Al168–O217": 3.59, "O187–Al189": 3.4, "Al238–O262": 3.36}, "largest_move_of_a_host_atom_angstrom": {"within 5 Å": 1.6, "beyond": 1.73}, "included_correction_for_periodic_images_eV": 0.0}], "passivated_in_HSE06": [{"charge": "0", "net_spin_moment_mu_B": 0, "atoms": [{"atom": "F263", "bonds_angstrom": {"Al189": 1.775, "Al238": 1.956}, "bond_angles_degrees": [129.4], "iao_charge": -0.49}, {"atom": "F264", "bonds_angstrom": {"Al238": 1.714, "Ga107": 2.082}, "bond_angles_degrees": [123.7], "iao_charge": -0.51}, {"atom": "Al189", "bonds_angstrom": {"O193": 1.68, "O231": 1.727, "F263": 1.775, "O187": 1.79}, "bond_angles_degrees": [91.3, 104.2, 107.0, 109.1, 112.7, 128.2], "iao_charge": 1.38, "iao_charge_in_the_clean_stack": 1.32}, {"atom": "Al238", "bonds_angstrom": {"F264": 1.714, "O155": 1.783, "O232": 1.815, "F263": 1.956, "O115": 2.01}, "iao_charge": 1.38, "iao_charge_in_the_clean_stack": 1.34}, {"atom": "Ga106", "bonds_angstrom": {"As105": 2.435, "As95": 2.44, "As108": 2.499}, "bond_angles_degrees": [113.6, 120.8, 124.3], "iao_charge": 0.24, "iao_charge_in_the_clean_stack": 0.38}, {"atom": "Ga107", "bonds_angstrom": {"F264": 2.082, "As92": 2.402, "As108": 2.453, "As103": 2.492}, "bond_angles_degrees": [86.8, 91.2, 105.6, 114.8, 121.0, 133.6]}, {"atom": "O115", "bonds_angstrom": {"Al243": 1.765, "Al234": 1.779, "Al238": 2.01}, "bond_angles_degrees": [87.8, 127.7, 138.4], "iao_charge": -0.91, "iao_charge_in_the_clean_stack": -0.87}, {"atom": "O150", "bonds_angstrom": {"Al143": 1.774, "Al127": 1.871, "Al123": 2.057}, "bond_angles_degrees": [89.0, 119.0, 140.9], "iao_charge": -0.9, "iao_charge_in_the_clean_stack": -0.89}], "distances_across_the_defect_angstrom": {"Al189–Al238": 3.37, "Al189–Ga106": 3.68, "Al238–Ga106": 4.19}, "new_bonds_angstrom": {"Ga107–F264": 2.08, "O115–Al238": 2.01, "Al123–O150": 2.06, "Al189–F263": 1.78, "Al238–F263": 1.96, "Al238–F264": 1.71}, "broken_bonds_angstrom": {"Ga107–O115": 3.39, "O150–Al167": 2.57, "Al168–O217": 3.48, "O187–Al238": 3.3, "Al238–O262": 3.93}, "largest_move_of_a_host_atom_angstrom": {"within 5 Å": 1.41, "beyond": 1.06}, "included_correction_for_periodic_images_eV": -0.01, "near_atoms_angstrom": {"F263": [-0.01, 0.68, 0.44], "Al238": [-0.03, -1.18, 1.06], "F264": [0.06, -1.57, -0.61], "Al189": [0.53, 2.14, 1.28], "O155": [-1.68, -1.28, 1.73], "O232": [1.02, -0.8, 2.49], "Ga106": [-1.8, 1.62, -1.52], "As102": [2.92, -0.49, -1.01], "As108": [-2.99, -0.53, -1.02], "O187": [1.62, 2.79], "Ga107": [-1.52, -2.37, -1.7], "O231": [2.22, 1.94, 1.59], "O115": [-0.13, -3.17, 1.29], "As95": [-0.13, 1.42, -3.28], "In90": [1.59, -0.56, -3.2], "O262": [-3.05, 1.14, 2.03], "O193": [0.12, 3.74, 0.96], "Al148": [0.8, 0.71, 3.87], "Al243": [-1.49, -2.9, 2.39], "Al168": [-1.97, 1.94, 3.05], "As92": [0.05, -2.66, -3.5], "As105": [-2.62, 3.73, -0.63], "Al234": [0.96, -4.57, 1.23], "As103": [-2.4, -4.65, -1.2], "Al123": [-2.46, 2.32, 6.17], "O150": [-2.8, 3.51, 7.82], "Al127": [-4.53, 3.84, 7.19], "Al143": [-2.5, 3.56, 9.57]}}], "higher_forms_with_the_passivant": {"charge 0": {"HSE06": [{"eV_higher": 0.14, "net_spin_moment_mu_B": 0, "new_bonds_angstrom": {"Ga107–F264": 2.1, "O176–Al222": 2.1, "Al189–F263": 1.75, "Al238–F264": 1.76}, "broken_bonds_angstrom": {"Ga107–O115": 3.12, "Al127–O196": 2.56, "O187–Al238": 2.8}}], "r²SCAN": [{"net_spin_moment_mu_B": 0, "new_bonds_angstrom": {"Ga107–F264": 2.1, "O176–Al222": 2.09, "Al189–F263": 1.75, "Al238–F264": 1.76}, "broken_bonds_angstrom": {"Ga107–O115": 3.12, "Al127–O196": 2.54, "O187–Al238": 2.82}}, {"eV_higher": 0.29, "net_spin_moment_mu_B": 0, "new_bonds_angstrom": {"Al189–F263": 1.76, "Al206–F264": 1.86, "Al238–F263": 1.98, "Al238–F264": 1.92}}, {"eV_higher": 1.25, "net_spin_moment_mu_B": 0, "new_bonds_angstrom": {"In94–F264": 2.37, "Ga106–F264": 1.9, "H110–Al204": 1.91, "Al189–F263": 1.77, "Al238–F263": 1.82}}]}}, "run_times": ["r²SCAN relaxation in our DFT code (262 atoms): 150 s on 16 vCPUs (AMD EPYC).", "search of the defect's forms with the learned potential PET-MAD, 6 runs (261 to 263 atoms): 248 to 569 s each on 16 vCPUs (AMD EPYC, Intel Xeon).", "r²SCAN single point with a search for lower states in our DFT code (262 atoms): 126 s on 32 vCPUs (AMD EPYC).", "r²SCAN rough single points on the proposed forms in our DFT code, 13 runs (261 to 263 atoms): 65 to 295 s each on 16 vCPUs (AMD EPYC, AMD EPYC 9755, Intel Xeon, Intel Xeon 6975P-C).", "r²SCAN relaxation in our DFT code, 51 runs (261 to 263 atoms): 14 to 36 s each on one H100.", "relaxations with a learned potential, and not DFT, 10 runs (261 to 263 atoms): 5 to 18 s each on one shared H100.", "r²SCAN single point with a search for lower states in our DFT code, 8 runs (261 to 263 atoms): 16 to 20 s each on one H100.", "HSE06 relaxation in our DFT code (262 atoms): 30 s on one H200.", "HSE06 single point with a search for lower states in our DFT code (262 atoms): 59 s on one H200.", "HSE06 relaxation in our DFT code, 8 runs (261 to 263 atoms): 24 to 52 s each on one H100.", "HSE06 single point with a search for lower states in our DFT code, 4 runs (261 to 263 atoms): 55 to 65 s each on one H100.", "HISS single point with a search for lower states in our DFT code, 4 runs (261 to 263 atoms): 71 to 97 s each on one H100.", "TASK single point with a search for lower states in our DFT code, 2 runs (261 atoms): 16 to 20 s each on one H100.", "TASK single point with a search for lower states in our DFT code (262 atoms): 118 s on 32 vCPUs (AMD EPYC)."]}